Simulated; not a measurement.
{"formula": "Mg4CrRh5", "space_group": "P4/mmm", "property": "electric field gradients and quadrupole couplings", "method": {"name": "r²SCAN", "program": "dft", "known_error": "In our tests on 74 crystals, none a known magnet or with a U, 83 quadrupole couplings lay typically 10% from the measured ones, but small ones can be far off, and in four salts with nearly degenerate d orbitals Fe's Mössbauer splittings were mostly 1.6 to 3 times too large."}, "notes": ["The gradients are for atoms at rest. Vzz is the tensor's principal value of largest size. A coupling is the size of eQVzz/h, for the isotope's tabulated quadrupole moment Q (Stone, IAEA, INDC(NDS)-0833, 2021). A site's number counts its element's sites in the structure's order.", "The gradients are those of the magnetic state, whose order, uneven filling of the orbitals or slight distortion can give a site a gradient or an asymmetry that the structure's symmetry forbids. Where it makes a site's atoms differ, the largest is given. An NQR line leaves out the hyperfine field of that order, which would split it.", "The remaining notes are on the crystal's structure and ground state.", "r²SCAN puts the magnetic metals Cr, Fe and Co too low in energy beside many of their compounds, so one that has been made can seem unstable, most of all where that element is among its competing phases.", "r²SCAN can give a metal moments that are too large, or that the real one lacks, and can choose the wrong order."], "caution": "Some of these results are doubtful; see the notes after them.", "values": {"sites": {"Mg1": {"Vzz_1e21_V_per_m2": 0.06, "asymmetry": 0.92, "Vzz_axis": "along c", "isotope": "25Mg", "quadrupole_coupling_size_MHz": 0.267, "highest_NQR_line_MHz": 0.072}, "Mg2": {"Vzz_1e21_V_per_m2": -0.05, "asymmetry": 0.27, "Vzz_axis": "along c", "isotope": "25Mg", "quadrupole_coupling_size_MHz": 0.253, "highest_NQR_line_MHz": 0.075}, "Cr": {"Vzz_1e21_V_per_m2": -1.09, "asymmetry": 0.33, "isotope": "53Cr", "quadrupole_coupling_size_MHz": 3.94, "highest_NQR_line_MHz": 2.01}, "Rh1": {"Vzz_1e21_V_per_m2": 0.93, "asymmetry": 0.15}, "Rh2": {"Vzz_1e21_V_per_m2": -3.94, "asymmetry": 0.18}, "Rh3": {"Vzz_1e21_V_per_m2": 1.35, "asymmetry": 0.08}}}, "structure": {"cell": {"a": 3.066, "c": 15.426}, "sites": [["Mg", "2g", 0, 0, 0.1997], ["Mg", "2g", 0, 0, 0.3994], ["Cr", "1a", 0, 0, 0], ["Rh", "1d", 0.5, 0.5, 0.5], ["Rh", "2h", 0.5, 0.5, 0.0929], ["Rh", "2h", 0.5, 0.5, 0.298]], "relaxed_in": "r²SCAN", "starting_structure": "a calculated one from the Alexandria database"}, "ground_state": {"method": "r²SCAN", "program": "dft", "energy_above_hull_meV_per_atom": 17, "magnetic_order": "antiferromagnetic"}, "notes_on_the_results": {"notes": ["At Mg1, a coarser mesh of k-points changes the gradient by 16%.", "At Mg2, a coarser mesh of k-points changes the gradient by 28%.", "At Cr, Rh1, Rh2 and Rh3, a coarser mesh of k-points may change the gradient by up to a quarter, or by 0.04 × 10²¹ V/m² where it is small.", "Where the asymmetry is near 1, Vzz's sign and axis say little."]}, "run_times": {"this_property": ["r²SCAN single point with electric field gradients, 2 runs (20 atoms, spin-polarised): 68 s (288 k-points) and 1.7 min (816 k-points) on 16 vCPUs (AMD EPYC)."]}}